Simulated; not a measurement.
{"formula": "Sc2Co", "space_group": "I4/mcm", "property": "relaxed structure and ground state", "method": {"name": "r²SCAN", "program": "ABINIT 10.8.3", "in_general": "The crystal is relaxed with density functional theory in ABINIT, a plane-wave PAW code, using r²SCAN, a meta-GGA functional, with spin. DFT starts from a learned potential's guess (PET-MAD or PET-OMat) where that lies near the starting structure, and from the starting structure too where the guess goes far. A few collinear magnetic orders are tried wherever a moment survives, and the relaxation keeps the starting symmetry unless such an order lowers it. All this is at 0 K, for perfectly ordered crystals, without zero-point energy, spin–orbit coupling, a Hubbard U or long-range dispersion forces. ABINIT's PAW files are the JTH set, which was made with PBE.", "caveats": ["r²SCAN puts the magnetic metals Cr, Fe and Co too low in energy beside many of their compounds, so one that has been made can seem unstable, most of all where that element is among its competing phases. In our tests, the formation energies of CoSb, Co₂P, Zr₂Co, HfCo₂, FeGe, FeSi and Cr₃Si lay about 0.1 to 0.2 eV per atom above measured ones, but those of Pt's alloys with Cr or Fe (CrPt₃, FePt, FePt₃ and Fe₃Pt) lay about as far below."]}, "notes": ["r²SCAN puts the magnetic metals Cr, Fe and Co too low in energy beside many of their compounds, so one that has been made can seem unstable, most of all where that element is among its competing phases. In our tests, the formation energies of CoSb, Co₂P, Zr₂Co, HfCo₂, FeGe, FeSi and Cr₃Si lay about 0.1 to 0.2 eV per atom above measured ones, but those of Pt's alloys with Cr or Fe (CrPt₃, FePt, FePt₃ and Fe₃Pt) lay about as far below."], "values": {"volume_Å3_per_atom": 18.51, "density_g_per_cm3": 4.45, "formation_energy_eV_per_atom": -0.128, "band_gap_eV": 0.0, "magnetic_order": "none"}, "structure": {"cell": {"a": 6.28, "c": 5.632}, "sites": [["Sc", "8h", 0.1788, 0.6788, 0], ["Co", "4a", 0, 0, 0.25]], "relaxed_in": "r²SCAN", "starting_structure": "a measured one from the Crystallography Open Database", "before_relaxation": {"space_group": "I4/mcm", "cell": {"a": 6.377, "c": 5.618}, "sites": [["Sc", "8h", 0.1744, 0.6744, 0], ["Co", "4a", 0, 0, 0.25]]}}, "measured": ["Measured at an unlisted temperature: a = 6.377 Å and c = 5.618 Å (Havinga et al., Journal of the Less-Common Metals 27, 169, 1972; COD 1524513). The relaxed volume is 2.8% smaller. In the measured cell, the relaxed fractional coordinates put every atom within 0.04 Å of its measured place."], "notes_on_the_results": {"notes": ["Relaxed Sc₂Co: space group I4/mcm, 6 atoms in the primitive cell, 18.51 Å³ per atom, 4.45 g/cm³", "Neighbours: Sc has 4 Co at 2.70 Å and 11 Sc at 3.09 to 3.60 Å. Co has 8 Sc at 2.70 Å and 2 Co at 2.82 Å.", "Formation energy: −0.128 eV per atom, from hcp Sc (space group P6_3/mmc, ferromagnetic in r²SCAN, unlike the real metal; the moments lower it by about 40 meV per atom) and ferromagnetic fcc Co (space group Fm-3m, lower in r²SCAN than its usual form).", "Magnetism: no moments.", "This is the lowest state found from nine collinear starts. On the structure relaxed from parallel spins, rougher runs with fewer k-points give the states these energies in meV per Co, by the share of Co–Co pairs that are opposed: half at 2.82 Å (0.5 μB on Co), −3.9; no moments, 0. With each relaxed and with the full k-points, none of them keeps its moments.", "Band gap (r²SCAN): none, so it is a metal. The density of states at the Fermi level, averaged over about 0.1 eV, is 1.11 per eV per atom."]}, "run_times": {"this_calculation": ["ABINIT, r²SCAN single point, 14 runs: from 99 s (6 atoms, 256 k-points, light settings) to 3.4 h (12 atoms, 108 k-points, spin-polarised, light settings) on 16 vCPUs, summing to 11 h.", "The learned potential PET-OMat, finite-difference Hessian to precondition DFT's relaxation, 4 runs: from 8 s (6 atoms) to 13 s (12 atoms) on 4 vCPUs (AMD EPYC), summing to 45 s.", "ABINIT, r²SCAN relaxation, 4 runs: from 3.2 min (6 atoms, 192 k-points, 2 steps) to 7.5 h (12 atoms, 96 k-points, spin-polarised, 2 steps) on 16 vCPUs, summing to 14 h.", "ABINIT, r²SCAN single point with band energies (6 atoms, 8×8×8 k-mesh, bands at 106 k-points): 5.0 min on 16 vCPUs (AMD EPYC).", "Together these used 410 vCPU-hours."]}}